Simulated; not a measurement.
{"formula": "Yb5Ge4", "space_group": "Pnma", "property": "magnetic ground state among collinear orders", "method": {"name": "r²SCAN", "program": "dft", "known_error": "On compounds of Ce, Yb and the actinides in our tests, it told rightly whether a magnet has a net moment or is an antiferromagnet in 29 of 41, and gave moments to 30 of 43 that have no magnetic order. Its competing phases and elements may have used any of our builds. Put on one zero, their energies agreed within 0.13 meV per atom in nine of ten, but about one magnetic run in fifty ended in another state."}, "notes": ["The moments are spins alone, and a site's is that within a sphere whose radius is about 0.4 of its atom's shortest bond.", "A label such as Yb1 counts that element's sites, in the structure's order.", "The values with spin–orbit coupling rest on a further run, with no atom moved and the spins started along c. All the others leave it out.", "r²SCAN binds trivalent Yb too weakly, by about 0.6 eV for each Yb atom beyond its usual error, and divalent YbCl₂ by 0.4, in our tests against measurement. It also puts Yb's filled 4f levels too high, which narrows the gap of a compound of divalent Yb or closes it."], "caution": "Some of these results are doubtful; see the notes after them.", "structure": {"cell": {"a": 7.382, "b": 14.943, "c": 7.818}, "sites": [["Yb", "4c", 0.1516, 0.25, 0.0104], ["Yb", "8d", 0.0225, 0.5957, 0.687], ["Yb", "8d", 0.1803, 0.6218, 0.1726], ["Ge", "4c", 0.0229, 0.25, 0.6069], ["Ge", "4c", 0.2657, 0.25, 0.3734], ["Ge", "8d", 0.1553, 0.0412, 0.9696]], "relaxed_in": "r²SCAN", "starting_structure": "a calculated one from the Materials Project"}, "values": {"magnetic_order": "ferromagnetic", "kind_of_order_is_decided_in_this_method": false, "net_moment_μB_per_formula_unit": 1.97, "magnetisation_T": 0.11, "site_moments_μB": {"Yb1": 0.37, "Yb2": 0.33, "Yb3": 0.39}, "spin_polarisation_at_fermi_level_percent": -97, "with_spin_orbit": {"sizes_of_spin_moments_μB": {"Yb": 0.24}, "net_spin_moment_μB_per_formula_unit": 1.29}, "without_it_on_the_same_k_points": {"sizes_of_spin_moments_μB": {"Yb": 0.36}, "net_spin_moment_μB_per_formula_unit": 1.97}, "list_of_orders": [{"order": "parallel spins", "energy_meV_per_magnetic_atom": 0}, {"order": "spins opposed in 1/4 of the Yb1–Yb3 pairs at 3.42 Å, none of the Yb1–Yb2 pairs at 3.54 Å and 1/4 of the Yb2–Yb3 pairs at 3.74 Å", "energy_meV_per_magnetic_atom": 1.2}, {"order": "spins opposed in none of the Yb1–Yb3 pairs at 3.42 Å, 1/4 of the Yb1–Yb2 pairs at 3.54 Å and 1/4 of the Yb2–Yb3 pairs at 3.74 Å", "energy_meV_per_magnetic_atom": 1.2}, {"order": "spins opposed in all of the Yb1–Yb3 pairs at 3.42 Å, all of the Yb1–Yb2 pairs at 3.54 Å and none of the Yb2–Yb3 pairs at 3.74 Å", "energy_meV_per_magnetic_atom": 2.6}]}, "measured": ["The measured magnetic order is antiferromagnetic (quoted by Peter et al., arXiv:1109.6144, 2011).", "A real order can be non-collinear, or repeat over a longer distance than any of the few arrangements that are calculated."], "ground_state": {"method": "r²SCAN", "program": "dft", "energy_above_hull_meV_per_atom": 0}, "notes_on_the_results": {"notes": ["By their coarse meshes of k-points, the list's energies can be several meV off.", "The polarisation is averaged over about 0.1 eV, and is negative since it favours the minority spin.", "Learned potentials relaxed some other structures of this formula and put them higher, and DFT didn't calculate them, so one may still be lower.", "The magnetic order is undecided, since the lowest states are too close to rank with confidence. One of them has a net moment of 1.5 μB per formula unit, and the values are for another. DFT often gives a metal weak moments that the real one lacks, so this one's may not be real.", "This is the lowest state found from 84 collinear starts. The list's distances and energies, per Yb, are from rougher runs with fewer k-points, on the structure relaxed from parallel spins. With the full k-points, and relaxed only where that promised a gain, the best other state lies 1.2 meV per Yb higher. The list leaves out further states, from +1.5 up.", "The majority spin has a gap of 0.52 eV, with the Fermi level within 0.05 eV of its lower edge.", "Spin–orbit coupling takes the ground state's density of states at the Fermi level from 2.23 to 3.73 per eV per atom. So large a change may come from a sharp peak, and is then unreliable."]}}